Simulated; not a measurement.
{"formula": "AgMgGaTe3", "space_group": "Cm", "property": "Seebeck coefficient against doping and temperature", "of": {"carriers": "electrons"}, "method": {"name": "Boltzmann equation at a constant relaxation time, on r²SCAN's bands with spin–orbit coupling and without rVV10", "program": "The DFT code and BoltzTraP2 26.3.1", "known_error": "In our tests on 18 doped crystals with gaps under 1 eV in r²SCAN, it missed 76 measured coefficients by 24 μV/K in the median, and nine in ten by under 100."}, "notes": ["BoltzTraP2 interpolated the bands from 680 k-points that symmetry leaves distinct, and misses further points near the edges by about 1 meV.", "The undoped values hang on the gap, and the coefficient above all on the assumption that electrons and holes have the same relaxation time. At 300 K they hold only for a perfect crystal, since a real one's defects can outnumber so few carriers. At 300 K the coefficient can be tens of μV/K off, since the sums count no state over 18 kT from the Fermi level.", "Each mass is that of one parabolic band with as many electrons and the same conductivity or Seebeck coefficient. Those are of the electrons alone, and count the undoped crystal's own among them.", "The values without an axis are for grains of all orientations side by side. In so low a symmetry the axes are the conductivity's principal ones, which are found anew at each doping and temperature.", "While one sign of carrier conducts, the coefficient depends on how the relaxation time changes with energy, and not on its length. The second set of values has scattering in proportion to the density of states, which in doped crystals missed measurements by more, nearly always falling short, and sometimes had the wrong sign.", "Doping only moves the Fermi level in the static crystal's bands, which is crude at 10²¹ per cm³. Phonon drag and polarons are left out, and whether the crystal can be so doped or so heated isn't calculated.", "The remaining notes are on the crystal's structure and ground state.", "r²SCAN+rVV10 puts Cu's and Ag's filled d levels too high, so such a compound's gap is typically 0.6 to 1.1 eV too narrow, and can close."], "caution": "Some of these results are doubtful; see the notes after them.", "values": {"net_doping_per_cm3": [1e+18, 1e+19, 1e+20, 1e+21], "seebeck_coefficient_microvolt_per_K": {"300 K": [-389, -213, -84, -22], "600 K": [-495, -322, -157, -42], "900 K": [-221, -359, -207, -59]}, "seebeck_coefficient_with_scattering_by_density_of_states_microvolt_per_K": {"300 K": [-247, -103, -32, -23], "600 K": [-389, -210, -75, -40], "900 K": [-288, -272, -121, -53]}, "seebeck_coefficient_by_axis_microvolt_per_K": {"best conducting": {"300 K": [-399, -222, -92, -27], "600 K": [-504, -338, -172, -51], "900 K": [-182, -370, -225, -69]}, "second": {"300 K": [-377, -203, -74, 5], "600 K": [-483, -302, -132, 6], "900 K": [-274, -337, -170, 0]}, "third": {"300 K": [-374, -199, -66, 5], "600 K": [-478, -290, -118, 8], "900 K": [-397, -331, -156, 1]}}, "conductivity_over_relaxation_time_1e18_per_ohm_m_s": {"300 K": [0.13, 1.2, 9.6, 58], "600 K": [0.1, 0.99, 8.7, 56], "900 K": [0.33, 0.91, 7.8, 54]}, "conductivity_over_relaxation_time_by_axis_1e18_per_ohm_m_s": {"best conducting": {"300 K": [0.21, 2.0, 18, 150], "600 K": [0.19, 1.8, 17, 140], "900 K": [0.71, 1.8, 16, 140]}, "second": {"300 K": [0.097, 0.87, 6.3, 19], "600 K": [0.071, 0.66, 5.3, 17], "900 K": [0.18, 0.54, 4.3, 16]}, "third": {"300 K": [0.071, 0.63, 4.3, 9.1], "600 K": [0.049, 0.46, 3.5, 8.6], "900 K": [0.1, 0.35, 2.7, 8.0]}}, "undoped_seebeck_coefficient_microvolt_per_K": {"300 K": -362, "600 K": -196, "900 K": -144}, "undoped_seebeck_coefficient_with_scattering_by_density_of_states_microvolt_per_K": {"300 K": -824, "600 K": -406, "900 K": -263}, "undoped_seebeck_coefficient_by_axis_microvolt_per_K": {"best conducting": {"300 K": -137, "600 K": -98, "900 K": -95}, "second": {"300 K": -610, "600 K": -321, "900 K": -212}, "third": {"300 K": -1032, "600 K": -580, "900 K": -403}}, "undoped_conductivity_over_relaxation_time_1e18_per_ohm_m_s": {"300 K": 2.7e-05, "600 K": 0.025, "900 K": 0.3}, "undoped_conductivity_over_relaxation_time_by_axis_1e18_per_ohm_m_s": {"best conducting": {"300 K": 5.3e-05, "600 K": 0.052, "900 K": 0.67}, "second": {"300 K": 1.8e-05, "600 K": 0.015, "900 K": 0.16}, "third": {"300 K": 1.1e-05, "600 K": 0.0084, "900 K": 0.086}}, "undoped_carriers_of_each_sign_per_cm3": {"300 K": 140000000000000.0, "600 K": 1.6e+17, "900 K": 2.3e+18}, "fermi_level_above_the_conduction_band_bottom_eV": {"300 K": [-0.03, 0.03, 0.15, 0.42], "600 K": [-0.15, -0.03, 0.12, 0.42], "900 K": [-0.22, -0.12, 0.08, 0.41]}, "conductivity_mass_in_electron_masses": {"300 K": [0.22, 0.24, 0.29, 0.48], "600 K": [0.28, 0.29, 0.32, 0.5], "900 K": [0.33, 0.33, 0.36, 0.52]}, "seebeck_mass_in_electron_masses": {"300 K": [0.44, 0.5, 0.63, 0.73], "600 K": [0.59, 0.61, 0.7, 0.71], "900 K": [0.68, 0.69, 0.74, 0.67]}, "highest_power_factor_over_relaxation_time_1e10_W_per_m_K2_s": {"300 K": 7.3, "600 K": 23, "900 K": 38}, "doping_at_that_power_factor_per_cm3": {"300 K": 4e+20, "600 K": 2e+20, "900 K": 3e+20}, "seebeck_coefficient_at_that_power_factor_microvolt_per_K": {"300 K": -51, "600 K": -111, "900 K": -146}, "with_a_coefficient_of_at_least_100_microvolt_per_K": {"highest_power_factor_over_relaxation_time_1e10_W_per_m_K2_s": {"300 K": 6.8}, "doping_at_that_power_factor_per_cm3": {"300 K": 5e+19}, "seebeck_coefficient_at_that_power_factor_microvolt_per_K": {"300 K": -113}}, "gap_of_these_bands_eV": 0.57}, "structure": {"cell": {"a": 14.784, "b": 4.408, "c": 6.409, "beta": 115.9}, "sites": [["Ag", "2a", 0, 0, 0], ["Mg", "2a", 0.328, 0, 0.3292], ["Ga", "2a", 0.6594, 0, 0.6423], ["Te", "2a", 0.1619, 0, 0.8896], ["Te", "2a", 0.4988, 0, 0.2574], ["Te", "2a", 0.8239, 0, 0.5852]], "relaxed_in": "r²SCAN+rVV10", "starting_structure": "a calculated one, made by putting other elements into a structure from the Materials Project or the Crystallography Open Database and relaxing it with the learned potential PET-OMat"}, "ground_state": {"method": "r²SCAN+rVV10", "program": "dft", "energy_above_hull_meV_per_atom": 31, "magnetic_order": "none"}, "notes_on_the_results": {"notes": ["The undoped crystal's own electrons and holes change the coefficient by 10 μV/K or more up to 10¹⁸ per cm³ at 600 K and up to 10¹⁹ at 900 K, and the second set's often at heavier doping and lower temperature too. Those values hang on the gap, and on giving electrons and holes the same relaxation time. r²SCAN usually makes a gap too narrow. HSE06 gives these bands a gap of 0.97 eV.", "The bands have a gap of 0.57 eV, against a gap of 0.62 eV without spin–orbit coupling.", "Within 0.3 eV of their bottom, the conduction bands have minima at Γ (one valley) and at a point near k = (0.64, 0, 0.32) (2 valleys, 0.03 eV higher). Here k is in the reciprocal axes of the conventional cell. Valleys with a barrier of under 15 meV between them count as one.", "The highest power factor is sought among the dopings of 10¹⁷ to 10²¹ per cm³ that give the coefficient the carriers' own sign, and leave the Fermi level within 0.5 eV of the gap. At 300 K its coefficient is under 100 μV/K in size, so the carriers' own conduction of heat would leave a poor thermoelectric."]}, "run_times": {"this_property": ["r²SCAN single point, 2 runs (6 atoms): 9 s (48 k-points) and 18 s (192 k-points) on 4 vCPUs (AMD EPYC).", "r²SCAN single point with band energies, 2 runs (6 atoms, 135 k-points): 16 s (bands at 21 k-points) and 34 s (bands at 164 k-points) on 4 vCPUs (AMD EPYC).", "r²SCAN+SOC single point with band energies, 4 runs (6 atoms, 120 k-points): from 24 s (bands at 60 k-points) to 48 s (bands at 257 k-points) on 16 vCPUs (AMD EPYC), summing to 2.5 min.", "BoltzTraP2, band interpolation and Boltzmann transport (6 atoms, 8 bands, 680 irreducible k-points): 24 s on 4 vCPUs (AMD EPYC).", "BoltzTraP2, band interpolation and search for valleys (6 atoms, 8 bands, 680 irreducible k-points): 22 s on 4 vCPUs (AMD EPYC).", "Together these used 48 vCPU-minutes."]}}